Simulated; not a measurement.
{"formula": "Zn(HSeO3)2·2H2O", "space_group": "P2_1/c", "property": "Seebeck coefficient against doping and temperature", "of": {"carriers": "holes"}, "method": {"name": "Boltzmann equation at a constant relaxation time, on HSE06's bands with spin–orbit coupling, as our own script fitted them to its levels and r²SCAN's", "program": "The DFT code and BoltzTraP2 26.3.1", "known_error": "In our only tests with gaps over 1 eV in r²SCAN, on three oxides and TiCoSb, whose gaps reach 2.2 eV, it fell short of all 14 measured coefficients, typically by a third."}, "notes": ["BoltzTraP2 interpolated the bands from 178 k-points that symmetry leaves distinct, and misses further points near the edges by about 2 meV.", "Each mass is that of one parabolic band with as many holes and the same conductivity or Seebeck coefficient.", "The values without an axis are for grains of all orientations side by side. In so low a symmetry the axes are the conductivity's principal ones, which are found anew at each doping and temperature.", "While one sign of carrier conducts, the coefficient depends on how the relaxation time changes with energy, and not on its length. The second set of values has scattering in proportion to the density of states, which in doped crystals missed measurements by more, nearly always falling short, and sometimes had the wrong sign.", "Doping only moves the Fermi level in the static crystal's bands, which is crude at 10²¹ per cm³. Phonon drag and polarons are left out, and whether the crystal can be so doped or so heated isn't calculated.", "The remaining notes are on the crystal's structure and ground state.", "The gap in r²SCAN+rVV10 is typically 20 to 30% too narrow, by our tests."], "caution": "Some of these results are doubtful; see the notes after them.", "values": {"net_doping_per_cm3": [1e+18, 1e+19, 1e+20, 1e+21], "seebeck_coefficient_microvolt_per_K": {"300 K": [805, 607, 408, 207], "600 K": [839, 640, 442, 241], "900 K": [870, 671, 473, 274]}, "seebeck_coefficient_with_scattering_by_density_of_states_microvolt_per_K": {"300 K": [811, 613, 415, 221], "600 K": [877, 679, 481, 283], "900 K": [911, 713, 515, 316]}, "seebeck_coefficient_by_axis_microvolt_per_K": {"best conducting": {"300 K": [800, 602, 403, 201], "600 K": [830, 632, 433, 232], "900 K": [860, 661, 463, 265]}, "second": {"300 K": [815, 617, 418, 218], "600 K": [844, 646, 447, 246], "900 K": [873, 675, 476, 277]}, "third": {"300 K": [802, 604, 405, 205], "600 K": [847, 648, 450, 250], "900 K": [880, 682, 483, 284]}}, "conductivity_over_relaxation_time_1e18_per_ohm_m_s": {"300 K": [0.0029, 0.029, 0.29, 2.8], "600 K": [0.0022, 0.022, 0.22, 2.1], "900 K": [0.0019, 0.019, 0.19, 1.8]}, "conductivity_over_relaxation_time_by_axis_1e18_per_ohm_m_s": {"best conducting": {"300 K": [0.004, 0.04, 0.4, 3.8], "600 K": [0.0028, 0.028, 0.28, 2.7], "900 K": [0.0023, 0.023, 0.23, 2.2]}, "second": {"300 K": [0.0026, 0.026, 0.26, 2.5], "600 K": [0.0021, 0.021, 0.2, 2.0], "900 K": [0.0018, 0.018, 0.18, 1.7]}, "third": {"300 K": [0.0022, 0.022, 0.22, 2.1], "600 K": [0.0016, 0.016, 0.16, 1.6], "900 K": [0.0015, 0.015, 0.15, 1.4]}}, "fermi_level_below_the_valence_band_top_eV": {"300 K": [-0.2, -0.14, -0.08, -0.01], "600 K": [-0.43, -0.31, -0.19, -0.06], "900 K": [-0.67, -0.49, -0.31, -0.12]}, "conductivity_mass_in_electron_masses": {"300 K": [9.6, 9.6, 9.6, 10], "600 K": [13, 13, 13, 14], "900 K": [15, 15, 15, 16]}, "seebeck_mass_in_electron_masses": {"300 K": [11, 11, 11, 10], "600 K": [7.2, 7.2, 7.2, 6.8], "900 K": [6.1, 6.1, 6.1, 5.9]}, "highest_power_factor_over_relaxation_time_1e10_W_per_m_K2_s": {"300 K": 12, "600 K": 12, "900 K": 13}, "doping_at_that_power_factor_per_cm3": {"300 K": 1e+21, "600 K": 1e+21, "900 K": 1e+21}, "seebeck_coefficient_at_that_power_factor_microvolt_per_K": {"300 K": 207, "600 K": 241, "900 K": 274}, "gap_of_these_bands_eV": 5.88}, "structure": {"cell": {"a": 7.065, "b": 6.8, "c": 8.376, "beta": 120.75}, "sites": [["Zn", "2a", 0, 0, 0], ["H", "4e", 0.1121, 0.2152, 0.3725], ["H", "4e", 0.2028, 0.1602, 0.5825], ["H", "4e", 0.495, 0.5279, 0.2634], ["Se", "4e", 0.3344, 0.7354, 0.3899], ["O", "4e", 0.0811, 0.679, 0.3454], ["O", "4e", 0.1963, 0.2332, 0.0016], ["O", "4e", 0.2891, 0.5682, 0.7534], ["O", "4e", 0.3455, 0.5441, 0.2455]], "relaxed_in": "r²SCAN+rVV10", "starting_structure": "a measured one from the Crystallography Open Database"}, "ground_state": {"method": "r²SCAN+rVV10", "program": "dft", "energy_above_hull_meV_per_atom": 0, "magnetic_order": "none"}, "notes_on_the_results": {"notes": ["The holes are so heavy that they may hop rather than move in bands, which the calculation assumes.", "The bands are r²SCAN's, corrected by a fit to HSE06's own levels at 50 k-points. Near the edges the fit misses a point that is left out of it by about 14 meV, on average.", "The bands have a gap of 5.88 eV, against a gap of 4.72 eV in r²SCAN with spin–orbit coupling.", "Within 0.3 eV of their top, the valence bands have maxima at Γ (one valley), at the zone-boundary point k = (0, 0.5, 0.5) (one valley, 0.02 eV lower), at the zone-boundary point k = (0.5, 0, −0.5) (one valley, 0.03 eV lower), at a point near k = (0.18, 0, −0.53) (2 valleys, 0.16 eV lower) and further off at other points. Here k is in the reciprocal axes of the conventional cell. Near the valence band's top the fit misses one of HSE06's own levels by 44 meV, so a valley there may be only the fit's, and the holes' masses and coefficients may be well off. Valleys with a barrier of under 15 meV between them count as one.", "The highest power factor is sought among the dopings of 10¹⁷ to 10²¹ per cm³ that give the coefficient the carriers' own sign, and leave the Fermi level within 0.5 eV of the gap. At 300, 600 and 900 K it is still rising at one of those limits.", "The remaining notes are on the crystal's structure and ground state.", "Its volume ends 5% smaller than in the measured structure from which it began. The calculation leaves out thermal and zero-point expansion."]}, "run_times": {"this_property": ["r²SCAN single point (34 atoms, 30 k-points): 12 s on 4 vCPUs (AMD EPYC).", "r²SCAN single point (34 atoms, 120 k-points): 13 s on 16 vCPUs (AMD EPYC).", "r²SCAN single point with band energies, 3 runs (34 atoms, 30 k-points): from 8 s (bands at 10 k-points) to 14 s (bands at 85 k-points) on 16 vCPUs (AMD EPYC), summing to 32 s.", "r²SCAN+SOC single point with band energies, 5 runs (34 atoms, 30 k-points): from 24 s (bands at 8 k-points) to 1.7 min (bands at 76 k-points) on 16 vCPUs (Intel Xeon), summing to 5.0 min.", "Gaussian-process model of a hybrid's correction to the bands, 4 runs: 2 to 3 s each on 4 vCPUs (AMD EPYC), summing to 9 s.", "HSE06+SOC single point with band energies, 7 runs (34 atoms, 18 k-points, bands at 6 k-points, light settings): 61 s to 2.8 min each on 32 vCPUs, summing to 13 min.", "BoltzTraP2, band interpolation and Boltzmann transport (34 atoms, 16 bands, 178 irreducible k-points): 5 s on 4 vCPUs (AMD EPYC).", "BoltzTraP2, band interpolation and search for valleys (34 atoms, 16 bands, 178 irreducible k-points): 2 s on 4 vCPUs (AMD EPYC).", "Together these used 8.4 vCPU-hours."]}}